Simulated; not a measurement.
{"formula": "Y3Cu2Sn4", "space_group": "C2/m", "property": "electric field gradients and quadrupole couplings", "method": {"name": "r²SCAN", "program": "dft", "known_error": "In our tests on 74 crystals, 83 quadrupole couplings of various elements lay typically 10% from the measured ones, and within 25% four times in five, though small ones can be far off."}, "notes": ["The gradients are for atoms at rest. Vzz is the tensor's principal value of largest size. A coupling is the size of eQVzz/h, for the isotope's tabulated quadrupole moment Q (Stone, IAEA, INDC(NDS)-0833, 2021). A site's number counts its element's sites in the structure's order.", "Spin–orbit coupling is left out, which can move the gradients at and beside Sn. In our tests it moved some heavy elements' by next to nothing, and Bi's in Bi₂Se₃ by over half."], "caution": "Some of these results are doubtful; see the notes after them.", "structure": {"cell": {"a": 11.429, "b": 4.405, "c": 8.588, "beta": 105.34}, "sites": [["Y", "2a", 0, 0, 0], ["Y", "4i", 0.3717, 0, 0.3089], ["Cu", "4i", 0.2937, 0, 0.6059], ["Sn", "4i", 0.0797, 0, 0.3838], ["Sn", "4i", 0.2967, 0, 0.915]], "relaxed_in": "r²SCAN", "starting_structure": "a calculated one from the Alexandria database"}, "values": {"sites": {"Y1": {"Vzz_1e21_V_per_m2": -0.51, "asymmetry": 0.65}, "Y2": {"Vzz_1e21_V_per_m2": 1.43, "asymmetry": 0.02}, "Cu": {"Vzz_1e21_V_per_m2": 1.6, "asymmetry": 0.05, "Vzz_axis": "along c (towards a neighbouring Sn)", "isotope": "63Cu", "quadrupole_coupling_size_MHz": 8.51, "highest_NQR_line_MHz": 4.26}, "Sn1": {"Vzz_1e21_V_per_m2": 16.1, "asymmetry": 0.01}, "Sn2": {"Vzz_1e21_V_per_m2": -18.9, "asymmetry": 0.47}}}, "ground_state": {"method": "r²SCAN", "program": "dft", "energy_above_hull_meV_per_atom": 43, "magnetic_order": "none"}, "notes_on_the_results": {"notes": ["By Löwdin's projections, Cu's d orbitals hold 9.74 electrons, and dxy + dx²−y² − (dxz + dyz)/2 − dz² is +0.01, with z along the axis of Vzz. These counts move charge from anions to cations, so they compare only between sites with like neighbours, and to about 0.03 electron. A positive imbalance makes Vzz more positive, but uneven p orbitals, which aren't counted, often outweigh it.", "At Y1, Y2, Sn1 and Sn2, a coarser mesh of k-points may change the gradient by up to a quarter, or by 0.04 × 10²¹ V/m² where it is small."]}, "run_times": {"this_property": ["r²SCAN single point with electric field gradients, 2 runs (9 atoms): 23 s (972 k-points) and 34 s (1,920 k-points) on 16 vCPUs (AMD EPYC).", "r²SCAN single point (9 atoms, 480 k-points): 16 s on 16 vCPUs (AMD EPYC).", "Together these used 19 vCPU-minutes."]}}